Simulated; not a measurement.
{"formula": "DyRhBi", "space_group": "P-62m", "property": "electric field gradients and quadrupole couplings", "method": {"name": "r²SCAN", "program": "our DFT code", "known_error": "In our tests on 74 crystals, 83 quadrupole couplings of various elements lay typically 10% from the measured ones, and within 25% four times in five, though small ones can be far off."}, "notes": ["The gradients are for atoms at rest. Vzz is the tensor's principal value of largest size. A coupling is the size of eQVzz/h, for the isotope's tabulated quadrupole moment Q (Stone, IAEA, INDC(NDS)-0833, 2021, and for Bi arXiv:2503.19488). A site's number counts its element's sites in the structure's order. The gradients are calculated with harder PAW data than usual, which can change the gradients at elements other than Bi by about a tenth.", "Spin–orbit coupling is left out, which can move the gradients at and beside Bi. In our tests it moved some heavy elements' by next to nothing, and Bi's in Bi₂Se₃ by over half.", "In our tests on five metals of lanthanides with 4f in the core, each relaxed in both codes, our DFT code's and VASP's gradients at atoms other than the lanthanide and Pt differed by up to a quarter, and small ones and their asymmetries by more.", "Any hyperfine field from the 4f moments of Dy is left out.", "The remaining notes are on the crystal's structure and ground state.", "A real form can lie above another if it is made at high pressure or temperature. DFT can also misrank two forms, as r²SCAN puts rutile above anatase, and hcp Co above bcc.", "Dy is calculated as trivalent, with its 4f electrons held in the core, so their moment and levels are left out. Its PAW file is pslibrary's, regenerated with an added f projector that was set by agreement with VASP.", "The ground state's values with spin–orbit coupling are our DFT code's without it, plus the changes that VASP finds in r²SCAN, since our DFT code can't add it with our PAW files that hold 4f electrons in the core."], "caution": "Some of these results are doubtful; see the notes after them.", "structure": {"cell": {"a": 7.603, "c": 3.966}, "sites": [["Dy", "3f", 0.3985, 0, 0], ["Rh", "1a", 0, 0, 0], ["Rh", "2d", "1/3", "2/3", 0.5], ["Bi", "3g", 0.733, 0, 0.5]], "relaxed_in": "r²SCAN", "starting_structure": "a calculated one from the Materials Project"}, "values": {"sites": {"Dy": {"Vzz_1e21_V_per_m2": null}, "Rh1": {"Vzz_1e21_V_per_m2": 4.7, "asymmetry": 0.0}, "Rh2": {"Vzz_1e21_V_per_m2": 10.5, "asymmetry": 0.0}, "Bi": {"Vzz_1e21_V_per_m2": 20.6, "asymmetry": 0.78, "Vzz_axis": "at right angles to c", "isotope": "209Bi", "quadrupole_coupling_size_MHz": 210, "highest_NQR_line_MHz": 33.2}}}, "ground_state": {"method": "r²SCAN", "program": "our DFT code", "energy_above_hull_meV_per_atom": 20, "magnetic_order_without_4f_moments": "none"}, "notes_on_the_results": {"notes": ["In 10²¹ V/m², Vzz comes out as −4.67 (asymmetry 0.87) at Dy. That isn't given as a value, since the 4f electrons are frozen as a round shell, which leaves out their own gradient.", "By Löwdin's projections, Bi's p orbital along the axis of Vzz holds 1.09 electrons, and the two across it 1.20 each on average. These counts move charge from anions to cations, so they compare only between sites with like neighbours, and to about 0.03 electron. In our tests an imbalance of under 0.2 electron followed the gradient poorly.", "At Rh1 and Rh2, a coarser mesh of k-points may change the gradient by up to a quarter, or by 0.04 × 10²¹ V/m² where it is small.", "Where the asymmetry is near 1, Vzz's sign and axis say little.", "The remaining notes are on the crystal's structure and ground state.", "The crystal lies 20 meV per atom above another structure of this formula, one from our own calculations in space group F-43m."]}, "run_times": {"this_property": ["Our DFT code, r²SCAN single point with electric field gradients (9 atoms, 2,541 k-points, 800 eV cutoff): 53 s on 16 vCPUs (AMD EPYC).", "Our DFT code, r²SCAN single point with electric field gradients (9 atoms, 1,296 k-points, 800 eV cutoff): 96 s on 4 vCPUs (AMD EPYC).", "Our DFT code, r²SCAN single point (9 atoms, 637 k-points): 64 s on 4 vCPUs (AMD EPYC).", "Together these used 25 vCPU-minutes."]}}